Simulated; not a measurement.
{"formula": "GaNb3(PO4)6", "space_group": "R3", "property": "electric field gradients and quadrupole couplings", "method": {"name": "r²SCAN", "program": "dft", "known_error": "In our tests on 74 crystals, 83 quadrupole couplings of various elements lay typically 10% from the measured ones, and within 25% four times in five, though small ones can be far off."}, "notes": ["The gradients are for atoms at rest. Vzz is the tensor's principal value of largest size. A coupling is the size of eQVzz/h, for the isotope's tabulated quadrupole moment Q (Stone, IAEA, INDC(NDS)-0833, 2021). A site's number counts its element's sites in the structure's order.", "The remaining notes are on the crystal's structure and ground state.", "In a wide-gap oxide of Ti, V, Nb, Ta, Mo or W, the gap in r²SCAN is typically 0 to 15% below the measured edge of absorption, by our tests."], "values": {"sites": {"Ga": {"Vzz_1e21_V_per_m2": 0.21, "asymmetry": 0.0, "Vzz_axis": "along c", "isotope": "69Ga", "quadrupole_coupling_size_MHz": 0.884, "highest_NQR_line_MHz": 0.442}, "Nb1": {"Vzz_1e21_V_per_m2": 0.96, "asymmetry": 0.0, "isotope": "93Nb", "quadrupole_coupling_size_MHz": 7.46, "highest_NQR_line_MHz": 1.24}, "Nb2": {"Vzz_1e21_V_per_m2": 1.24, "asymmetry": 0.0, "isotope": "93Nb", "quadrupole_coupling_size_MHz": 9.61, "highest_NQR_line_MHz": 1.6}, "Nb3": {"Vzz_1e21_V_per_m2": 3.09, "asymmetry": 0.0, "isotope": "93Nb", "quadrupole_coupling_size_MHz": 23.9, "highest_NQR_line_MHz": 3.98}, "P1": {"Vzz_1e21_V_per_m2": -2.89, "asymmetry": 0.33}, "P2": {"Vzz_1e21_V_per_m2": -3.37, "asymmetry": 0.27}, "O1": {"Vzz_1e21_V_per_m2": 9.3, "asymmetry": 0.08, "isotope": "17O", "quadrupole_coupling_size_MHz": 5.75, "highest_NQR_line_MHz": 1.72}, "O2": {"Vzz_1e21_V_per_m2": 9.71, "asymmetry": 0.09, "isotope": "17O", "quadrupole_coupling_size_MHz": 6.01, "highest_NQR_line_MHz": 1.8}, "O3": {"Vzz_1e21_V_per_m2": 9.38, "asymmetry": 0.06, "isotope": "17O", "quadrupole_coupling_size_MHz": 5.81, "highest_NQR_line_MHz": 1.74}, "O4": {"Vzz_1e21_V_per_m2": 10.5, "asymmetry": 0.1, "isotope": "17O", "quadrupole_coupling_size_MHz": 6.48, "highest_NQR_line_MHz": 1.94}, "O5": {"Vzz_1e21_V_per_m2": 9.31, "asymmetry": 0.06, "isotope": "17O", "quadrupole_coupling_size_MHz": 5.77, "highest_NQR_line_MHz": 1.73}, "O6": {"Vzz_1e21_V_per_m2": 9.75, "asymmetry": 0.05, "isotope": "17O", "quadrupole_coupling_size_MHz": 6.03, "highest_NQR_line_MHz": 1.81}, "O7": {"Vzz_1e21_V_per_m2": 9.7, "asymmetry": 0.12, "isotope": "17O", "quadrupole_coupling_size_MHz": 6.0, "highest_NQR_line_MHz": 1.8}, "O8": {"Vzz_1e21_V_per_m2": 10.8, "asymmetry": 0.11, "isotope": "17O", "quadrupole_coupling_size_MHz": 6.7, "highest_NQR_line_MHz": 2.01}}}, "structure": {"cell": {"a": 8.607, "c": 22.185}, "sites": [["Ga", "3a", 0, 0, 0.0011], ["Nb", "3a", 0, 0, 0.2181], ["Nb", "3a", 0, 0, 0.4997], ["Nb", "3a", 0, 0, 0.7156], ["P", "9b", 0.0045, 0.726, 0.1054], ["P", "9b", 0.0101, 0.2917, 0.6089], ["O", "9b", 0.0127, 0.1936, 0.2665], ["O", "9b", 0.0191, 0.1938, 0.552], ["O", "9b", 0.0463, 0.8364, 0.7629], ["O", "9b", 0.0541, 0.8468, 0.052], ["O", "9b", 0.1551, 0.682, 0.117], ["O", "9b", 0.1614, 0.6882, 0.8304], ["O", "9b", 0.1718, 0.465, 0.3292], ["O", "9b", 0.182, 0.4631, 0.6169]], "relaxed_in": "r²SCAN", "starting_structure": "a guess, made by putting other elements into another crystal's structure, and relaxing or resizing it with learned potentials"}, "ground_state": {"method": "r²SCAN", "program": "dft", "energy_above_hull_meV_per_atom": 0, "magnetic_order": "none"}, "notes_on_the_results": {"notes": ["By Löwdin's projections, Ga's p orbital along the axis of Vzz holds 0.41 electrons, and the two across it 0.41 each on average. These counts move charge from anions to cations, so they compare only between sites with like neighbours, and to about 0.03 electron. In our tests an imbalance of under 0.2 electron followed the gradient poorly."]}, "run_times": {"this_property": ["r²SCAN single point with electric field gradients (34 atoms, 98 k-points): 16 s on 16 vCPUs (AMD EPYC).", "r²SCAN single point (34 atoms, 98 k-points): 21 s on 16 vCPUs (AMD EPYC).", "Together these used 9.9 vCPU-minutes."]}}